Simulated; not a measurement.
{"formula": "AgZnF5", "space_group": "C2/c", "property": "refractive index and optical absorption", "method": {"name": "r²SCAN by independent particles, moved to HSE06's gap, without excitons, local fields, phonons or spin–orbit coupling", "program": "dft", "known_error": "In our tests on 54 crystals with direct gaps over 1.2 eV, it missed the refractive index measured below the gap by 3% on average, while Abbe numbers were about a quarter too high, and absorption near the edge was often only half the measured."}, "notes": ["The onsets share the error of HSE06's gap. In our one test on a compound with trivalent Cu, Ag or Au, the mixed-valent AgO, HSE06's gap was a few tenths of an eV narrower than the measured one, though it often overstates other metals' gaps between d levels.", "Coordinates of k are in the reciprocal axes of the conventional cell."], "caution": "Some of these results are doubtful; see the notes after them.", "values": {"refractive_index_at_long_wavelengths": 2.09, "electronic_permittivity": 4.37, "refractive_index_at_589_nm": 2.59, "refractive_index_at_589_nm_by_polarisation": {"at 4° from c": 1.51, "along b": 2.67, "nearly perpendicular to the bc plane": 3.31}, "birefringence_at_long_wavelengths": 0.742, "birefringence_at_589_nm": 1.806, "abbe_number": null, "onset_of_direct_absorption_at_1_per_μm_eV": 1.86, "onset_above_band_gap_eV": 0.38, "onset_of_direct_absorption_at_10_per_μm_eV": 1.99, "direct_absorption_at_589_nm_per_μm": 12, "efficiency_of_an_ideal_solar_cell_0.5_μm_thick_by_direct_absorption_percent": 19.3}, "structure": {"cell": {"a": 8.927, "b": 6.127, "c": 8.518, "beta": 119.87}, "sites": [["Ag", "4a", 0, 0, 0], ["Zn", "4e", 0, 0.5062, 0.25], ["F", "4e", 0, 0.8089, 0.25], ["F", "8f", 0.0325, 0.3041, 0.4412], ["F", "8f", 0.2536, 0.4766, 0.841]], "relaxed_in": "r²SCAN", "starting_structure": "a calculated one from the Alexandria database"}, "ground_state": {"method": "r²SCAN", "program": "dft", "energy_above_hull_meV_per_atom": 77, "magnetic_order": "none"}, "notes_on_the_results": {"notes": ["Every transition is moved up by 1.33 eV, which makes the least direct gap 1.86 eV, as in HSE06. The band gap in HSE06 is 1.48 eV, and without phonons nothing is absorbed between the two.", "The transition across r²SCAN's least direct gap, at the zone-boundary point k = (0.5, 0.5, 0), is forbidden or nearly so: its Kane energy 2|p|²/m is under 0.01 eV. No transition at that point up to 3.0 eV higher has a mean Kane energy of 1 eV.", "The polarisations' onsets lie close together: their spread, from where one reaches 1 per μm to where all do, is 0.03 eV.", "Up to 9 eV, the mean ε₂, smoothed by 0.1 eV, has peaks of 4.5 at 2.6 eV, 6.0 at 3.2 eV, 3.3 at 4.9 eV and 1.1 at 7.5 eV.", "Light of 589 nm lies above the direct gap, so the index there is the real part of a complex one, which we haven't tested and which can change fast with the wavelength. The mean index doesn't rise from 656 nm to 486, where it is 2.82 and 2.50, so it has no Abbe number.", "Sunlight (AM1.5G) offers 29.8 mA/cm² above the band gap of 1.48 eV, of which a film 500 nm thick on a mirror, with no reflection at its front, absorbs 18.0 by direct transitions. With only the radiative loss of a perfect absorber with that gap, a film's efficiency would be 19.3%. With so indirect a gap a real film also absorbs with a phonon's help, as silicon does, and could be far more efficient. That is as uncertain as the absorption near the edge.", "The shift exceeds the gap that it corrects, so the strength of the absorption near the edge is uncertain.", "In hindsight, the test on AgO probably shows no error of HSE06's.", "The remaining notes are on the crystal's structure and ground state.", "The crystal's relaxation moved far from the starting structure.", "Another structure of this formula, one from the Materials Project in space group P-1, lies 10 meV per atom below the crystal.", "In r²SCAN, a gap as narrow as this crystal's is often half the real one, or less."]}, "run_times": {"this_property": ["HSE06 single point with band energies (14 atoms, 75 k-points, bands at 4 k-points): 33 s on 16 vCPUs (Intel Xeon).", "r²SCAN single point with independent-particle optics (14 atoms, 189 k-points, 110 bands, k·p interpolation between the k-points): 63 s on 4 vCPUs (Intel Xeon).", "r²SCAN single point with independent-particle optics (14 atoms, 189 k-points, 1 k-point for the optics, 19 empty bands): 29 s on 4 vCPUs (Intel Xeon).", "Together these used 15 vCPU-minutes."]}}